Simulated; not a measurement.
{"formula": "ZrO2", "space_group": "P4/nbm", "property": "effective masses", "method": {"name": "r²SCAN without spin–orbit coupling or phonons, as the bare bands' conductivity masses, averaged over each edge's carriers at 300 K", "program": "The DFT code and BoltzTraP2 26.3.1", "known_error": "In our tests against HSE06 with spin–orbit coupling, r²SCAN's mean masses were 8% off for the electrons of 12 semiconductors and 13% off for the holes of nine, which were mostly too light."}, "notes": ["A carrier's mass is the harmonic mean over directions.", "The distance to the next band is the least at one k-point, among the states within 0.1 eV of the edge.", "Coordinates of k are in the reciprocal axes of the conventional cell.", "The remaining notes are on the crystal's structure and ground state.", "A real form can lie above another if it is made at high pressure or temperature. DFT can also misrank two forms, as r²SCAN puts rutile above anatase, and hcp Co above bcc.", "The gap in r²SCAN is typically 20 to 30% too narrow, by our tests."], "structure": {"origin_choice": 2, "cell": {"a": 5.132, "c": 5.094}, "sites": [["Zr", "2a", 0.25, 0.25, 0], ["Zr", "2d", 0.75, 0.25, 0.5], ["O", "8m", 0.0314, 0.9686, 0.2443]], "relaxed_in": "r²SCAN", "starting_structure": "a calculated one from the Alexandria database"}, "values": {"electron_mass_mₑ": 1.4, "electron_masses_by_direction_mₑ": {"in the ab plane": 1.6, "along c": 1.1}, "electron_density_of_states_mass_mₑ": 2.1, "effective_density_of_conduction_states_at_300_K_per_cm3": 7.7e+19, "conduction_bottom_at": "Γ", "distance_to_the_next_conduction_band_eV": 0.0, "hole_mass_mₑ": 2.6, "hole_masses_by_direction_mₑ": {"in the ab plane": 2.5, "along c": 2.6}, "hole_density_of_states_mass_mₑ": 11, "effective_density_of_valence_states_at_300_K_per_cm3": 8.7e+20, "valence_top_at": "near k = (0.49, 0.05, 0.06)", "distance_to_the_next_valence_band_eV": 0.0}, "ground_state": {"method": "r²SCAN", "program": "dft", "energy_above_hull_meV_per_atom": 36, "magnetic_order": "none"}, "notes_on_the_results": {"notes": ["Two bands meet at the conduction bottom, to within 5 meV.", "The remaining notes are on the crystal's structure and ground state.", "The crystal lies 36 meV per atom above another structure of this formula, a measured one (COD 2300296) in space group P2_1/c."]}, "run_times": {"this_property": ["r²SCAN single point with band energies, 3 runs (12 atoms, 5×5×5 k-mesh): from 8 s (bands at 1 k-point) to 12 s (bands at 99 k-points) on 4 vCPUs (Intel Xeon), summing to 31 s.", "r²SCAN single point with band energies, 4 runs (12 atoms, 5×5×5 k-mesh): from 5 s (bands at 252 k-points) to 8 s (bands at 320 k-points) on 16 vCPUs (Intel Xeon), summing to 26 s.", "BoltzTraP2, band interpolation and Boltzmann transport (12 atoms, 10 bands, 615 irreducible k-points): 37 s on 4 vCPUs (Intel Xeon).", "Together these used 11 vCPU-minutes."]}}